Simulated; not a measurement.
{"formula": "Rb2ScSi4O10F", "space_group": "I4/m", "property": "Seebeck coefficient against doping and temperature", "of": {"carriers": "electrons"}, "method": {"name": "Boltzmann equation at a constant relaxation time, on r²SCAN's bands with spin–orbit coupling", "program": "The DFT code and BoltzTraP2 26.3.1", "known_error": "In our only tests with gaps over 1 eV in r²SCAN, on three oxides and TiCoSb, whose gaps reach 2.2 eV, it fell short of all 14 measured coefficients, typically by a third."}, "notes": ["BoltzTraP2 interpolated the bands from 84 k-points that symmetry leaves distinct, and misses further points near the edges by about 2 meV.", "Each mass is that of one parabolic band with as many electrons and the same conductivity or Seebeck coefficient.", "The values without an axis are for grains of all orientations side by side.", "While one sign of carrier conducts, the coefficient depends on how the relaxation time changes with energy, and not on its length. The second set of values has scattering in proportion to the density of states, which in doped crystals missed measurements by more, nearly always falling short, and sometimes had the wrong sign.", "Doping only moves the Fermi level in the static crystal's bands, which is crude at 10²¹ per cm³. Phonon drag and polarons are left out, and whether the crystal can be so doped or so heated isn't calculated.", "The remaining notes are on the crystal's structure and ground state.", "The gap in r²SCAN is typically 20 to 30% too narrow, by our tests."], "structure": {"cell": {"a": 11.3, "c": 8.328}, "sites": [["Rb", "8h", 0.1866, 0.191, 0], ["Sc", "4e", 0, 0, 0.2572], ["Si", "16i", 0.009, 0.6863, 0.3097], ["O", "8h", 0.1794, 0.4582, 0], ["O", "16i", 0.0006, 0.8164, 0.2415], ["O", "16i", 0.1156, 0.3849, 0.284], ["F", "2a", 0, 0, 0], ["F", "2b", 0, 0, 0.5]], "relaxed_in": "r²SCAN", "starting_structure": "a measured one from the Crystallography Open Database"}, "values": {"net_doping_per_cm3": [1e+18, 1e+19, 1e+20, 1e+21], "seebeck_coefficient_microvolt_per_K": {"300 K": [-407, -216, -68, -50], "600 K": [-502, -307, -137, -81], "900 K": [-591, -395, -216, -111]}, "seebeck_coefficient_with_scattering_by_density_of_states_microvolt_per_K": {"300 K": [-358, -173, -43, 106], "600 K": [-450, -255, -83, 57], "900 K": [-522, -325, -140, 12]}, "seebeck_coefficient_by_axis_microvolt_per_K": {"a": {"300 K": [-407, -216, -66, 0], "600 K": [-496, -300, -123, -40], "900 K": [-573, -376, -193, -80]}, "c": {"300 K": [-407, -216, -72, -86], "600 K": [-514, -320, -160, -115], "900 K": [-620, -424, -249, -138]}}, "conductivity_over_relaxation_time_1e18_per_ohm_m_s": {"300 K": [0.055, 0.54, 5.3, 15], "600 K": [0.048, 0.48, 4.1, 14], "900 K": [0.031, 0.31, 2.6, 12]}, "conductivity_over_relaxation_time_by_axis_1e18_per_ohm_m_s": {"a": {"300 K": [0.054, 0.53, 5.2, 9.3], "600 K": [0.047, 0.46, 3.9, 9.8], "900 K": [0.028, 0.28, 2.3, 8.8]}, "c": {"300 K": [0.056, 0.56, 5.4, 26], "600 K": [0.051, 0.51, 4.6, 23], "900 K": [0.036, 0.36, 3.2, 20]}}, "fermi_level_above_the_conduction_band_bottom_eV": {"300 K": [-0.06, 0.01, 0.15, 0.34], "600 K": [-0.17, -0.05, 0.11, 0.3], "900 K": [-0.34, -0.16, 0.03, 0.26]}, "conductivity_mass_in_electron_masses": {"300 K": [0.52, 0.52, 0.53, 1.9], "600 K": [0.58, 0.59, 0.69, 2.0], "900 K": [0.91, 0.92, 1.1, 2.3]}, "seebeck_mass_in_electron_masses": {"300 K": [0.51, 0.51, 0.5, 1.7], "600 K": [0.53, 0.54, 0.58, 1.4], "900 K": [0.71, 0.72, 0.79, 1.4]}, "highest_power_factor_over_relaxation_time_1e10_W_per_m_K2_s": {"300 K": 3.8, "600 K": 9.4, "900 K": 15}, "doping_at_that_power_factor_per_cm3": {"300 K": 1e+21, "600 K": 1e+21, "900 K": 1e+21}, "seebeck_coefficient_at_that_power_factor_microvolt_per_K": {"300 K": -50, "600 K": -81, "900 K": -111}, "with_a_coefficient_of_at_least_100_microvolt_per_K": {"highest_power_factor_over_relaxation_time_1e10_W_per_m_K2_s": {"300 K": 3.0, "600 K": 7.7}, "doping_at_that_power_factor_per_cm3": {"300 K": 3e+19, "600 K": 9e+19}, "seebeck_coefficient_at_that_power_factor_microvolt_per_K": {"300 K": -130, "600 K": -146}}, "gap_of_these_bands_eV": 5.48}, "ground_state": {"method": "r²SCAN", "program": "dft", "energy_above_hull_meV_per_atom": 0, "magnetic_order": "none"}, "notes_on_the_results": {"notes": ["The bands have a gap of 5.48 eV, against a gap of 5.48 eV without spin–orbit coupling.", "Within 0.3 eV of their bottom, the conduction bands have minima at Γ (one valley).", "The highest power factor is sought among the dopings of 10¹⁷ to 10²¹ per cm³ that give the coefficient the carriers' own sign, and leave the Fermi level within 0.5 eV of the gap. At 300, 600 and 900 K it is still rising at one of those limits. At 300 and 600 K its coefficient is under 100 μV/K in size, so the carriers' own conduction of heat would leave a poor thermoelectric."]}, "run_times": {"this_property": ["r²SCAN+SOC single point with band energies, 3 runs (36 atoms, 3×3×3 k-mesh): from 16 s (bands at 18 k-points) to 96 s (bands at 85 k-points) on 16 vCPUs, summing to 2.2 min.", "BoltzTraP2, band interpolation and Boltzmann transport (36 atoms, 24 bands, 84 irreducible k-points): 5 s on 4 vCPUs (Intel Xeon).", "BoltzTraP2, band interpolation and search for valleys (36 atoms, 24 bands, 84 irreducible k-points): 2 s on 4 vCPUs (Intel Xeon).", "Together these used 36 vCPU-minutes."]}}